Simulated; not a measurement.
{"formula": "K3AgMn2Cl8", "space_group": "P-3m1", "property": "electric field gradients and quadrupole couplings", "method": {"name": "r²SCAN+U+rVV10 (U = 1.7 eV on Mn)", "program": "dft", "known_error": "In our tests on 74 crystals, none a known magnet or with a U, 83 quadrupole couplings lay typically 10% from the measured ones, but small ones can be far off, and in four salts with nearly degenerate d orbitals Fe's Mössbauer splittings were mostly 1.6 to 3 times too large."}, "notes": ["The gradients are for atoms at rest. Vzz is the tensor's principal value of largest size. A coupling is the size of eQVzz/h, for the isotope's tabulated quadrupole moment Q (Stone, IAEA, INDC(NDS)-0833, 2021). A site's number counts its element's sites in the structure's order.", "The gradients are those of the magnetic state, whose order, uneven filling of the orbitals or slight distortion can give a site a gradient or an asymmetry that the structure's symmetry forbids. Where it makes a site's atoms differ, the largest is given. An NQR line leaves out the hyperfine field of that order, which would split it.", "The remaining notes are on the crystal's structure and ground state.", "In our tests on five chlorides and bromides, the gap in r²SCAN with a U was up to 1.5 eV too narrow.", "r²SCAN+U+rVV10 can choose the wrong magnetic order, or give one to a crystal that really has none."], "structure": {"cell": {"a": 7.166, "c": 8.927}, "sites": [["K", "1a", 0, 0, 0], ["K", "2d", "1/3", "2/3", 0.4039], ["Ag", "1b", 0, 0, 0.5], ["Mn", "2d", "1/3", "2/3", 0.8169], ["Cl", "2d", "1/3", "2/3", 0.0736], ["Cl", "6i", 0.1648, 0.8352, 0.693]], "relaxed_in": "r²SCAN+U+rVV10 (U = 1.7 eV on Mn)", "starting_structure": "a calculated one from the Alexandria database"}, "values": {"sites": {"K1": {"Vzz_1e21_V_per_m2": -1.46, "asymmetry": 0.0, "isotope": "39K", "quadrupole_coupling_size_MHz": 2.13, "highest_NQR_line_MHz": 1.07}, "K2": {"Vzz_1e21_V_per_m2": -1.87, "asymmetry": 0.0, "isotope": "39K", "quadrupole_coupling_size_MHz": 2.73, "highest_NQR_line_MHz": 1.37}, "Ag": {"Vzz_1e21_V_per_m2": -2.24, "asymmetry": 0.0}, "Mn": {"Vzz_1e21_V_per_m2": -4.0, "asymmetry": 0.0, "isotope": "55Mn", "quadrupole_coupling_size_MHz": 31.9, "highest_NQR_line_MHz": 9.57}, "Cl1": {"Vzz_1e21_V_per_m2": 6.92, "asymmetry": 0.0, "Vzz_axis": "along c (towards a neighbouring Mn)", "isotope": "35Cl", "quadrupole_coupling_size_MHz": 13.7, "highest_NQR_line_MHz": 6.84}, "Cl2": {"Vzz_1e21_V_per_m2": 8.18, "asymmetry": 0.19, "Vzz_axis": "towards a neighbouring Mn", "isotope": "35Cl", "quadrupole_coupling_size_MHz": 16.2, "highest_NQR_line_MHz": 8.13}}}, "ground_state": {"method": "r²SCAN+U+rVV10", "program": "dft", "energy_above_hull_meV_per_atom": 95, "magnetic_order": "antiferromagnetic"}, "notes_on_the_results": {"notes": ["By Löwdin's projections, Cl1's p orbital along the axis of Vzz holds 1.82 electrons, and the two across it 1.95 each on average; Cl2's p orbital along the axis of Vzz holds 1.81 electrons, and the two across it 1.94 each on average. These counts move charge from anions to cations, so they compare only between sites with like neighbours, and to about 0.03 electron. In our tests an imbalance of under 0.2 electron followed the gradient poorly."]}, "run_times": {"this_property": ["r²SCAN+U+rVV10 single point with electric field gradients (28 atoms, 72 k-points, spin-polarised): 86 s on 16 vCPUs (Intel Xeon).", "r²SCAN+U+rVV10 single point (28 atoms, 72 k-points, spin-polarised): 1.9 min on 16 vCPUs (Intel Xeon).", "Together these used 53 vCPU-minutes."]}}